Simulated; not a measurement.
{"formula": "V13Mn3", "space_group": "Amm2", "property": "orbital make-up of the electronic states", "method": {"name": "r²SCAN, with Löwdin's projections of the states", "program": "our DFT code", "known_error": "In our tests on 61 crystals, our DFT code and VASP agreed within 0.05 eV on a centre and 1 point on a share nine times in ten, but another choice of orbitals often changes a share by 10 to 60% of itself, and typically moves a centre by 0.1 eV, or by 0.3 for an early metal's d and 0.7 for a metal's p."}, "notes": ["Our DFT code projects the states on free atoms' orbitals, made orthogonal by Löwdin's method, and our own script averages over energy, so counts and shares are approximate.", "A shell's centre is the mean energy of the middle 80% of its filled states, over all its element's atoms, and its marks are the means around their 10% and 90% points. Its count includes its share of the bonds, so a formally empty shell has one too.", "Energies are from the Fermi level, and states are counted down to −12 eV, or −17 for V 3d. A shell may have gaps between its marks, so its centre is a mean and needn't be a level. Weight in a distant band can pull a mark far out, and the centre too.", "Densities of states are of both spins, and are converged to about 5%, except beside narrow peaks and in dips. Those at the Fermi level are averaged over about 0.1 eV, so beside a steep edge they take in its tail.", "The rest of the states lies in shells that aren't named, such as most elements' outer s, or in no orbital, as between the atoms. Most metals' empty p shells aren't projected on, so their neighbours' counts and shares take in part of that weight.", "The remaining notes are on the crystal's structure and ground state.", "r²SCAN can give a metal moments that are too large, or that the real one lacks, and can choose the wrong order."], "structure": {"cell": {"a": 5.888, "b": 8.376, "c": 8.395}, "sites": [["V", "2a", 0, 0, -0.0023], ["V", "2a", 0, 0, 0.494], ["V", "2b", 0.5, 0, 0], ["V", "4c", 0.2507, 0, 0.7459], ["V", "4d", 0, 0.2476, 0.2457], ["V", "4e", 0.5, 0.2456, 0.2479], ["V", "8f", 0.251, 0.2483, 0.4967], ["Mn", "2b", 0.5, 0, 0.4965], ["Mn", "4c", 0.2489, 0, 0.2473]], "relaxed_in": "r²SCAN", "starting_structure": "a calculated one from the Alexandria database"}, "values": {"filled_shells": {"V 3d": {"electrons_per_atom": 4.0, "centre_eV": -1.54, "lower_mark_eV": -3.2, "upper_mark_eV": -0.4}, "Mn 3d": {"electrons_per_atom": 5.8, "centre_eV": -2.24, "lower_mark_eV": -3.5, "upper_mark_eV": -0.7}}, "states_at_the_fermi_level_per_eV_per_atom": 0.93, "mean_states_per_eV_per_atom_in_ranges_from_the_fermi_level": {"−1.5 to 0 eV": 1.53, "−0.3 to 0 eV": 1.12, "0 to 0.3 eV": 0.87, "0 to 1.5 eV": 0.87}, "shares_at_the_fermi_level_percent": {"V 3d": 72, "Mn 3d": 13, "the rest": 15}, "states_at_the_fermi_level_per_eV_per_atom_of_its_element": {"V 3d": 0.83, "Mn 3d": 0.62}}, "ground_state": {"method": "r²SCAN", "program": "our DFT code", "energy_above_hull_meV_per_atom": 30, "magnetic_order": "antiferromagnetic"}, "notes_on_the_results": {"notes": ["Within 1.5 eV of the Fermi level the density of states, per eV and atom and averaged over about 0.1 eV, is highest (1.81) at −0.65 eV. Within 1.5 eV of the Fermi level it is lowest (0.60) at +0.45 eV."]}, "run_times": {"this_property": ["Our DFT code, r²SCAN single point with density of states (32 atoms, 150 k-points, 704-point k-mesh for the density of states, spin-polarised): 10 min on 16 vCPUs (AMD EPYC)."]}}